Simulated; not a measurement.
{"material": "amorphous SiO₂/largely crystalline HfO₂ with an oxide layer of 75% Pb and 25% V", "family": "dipole layers between amorphous silica and largely crystalline hafnia", "design": {"dopant": "Pb", "codopant": "V", "share": 25}, "added_cations_1e14_per_cm2": {"Pb": 5.44, "V": 1.81}, "method": "Learned potentials made this structure. NEP89 quenched the two films, and PET-MAD relaxed them, and then, with every mass set to 25 u, melted the middle of the stack at 5000 K, held it at 3200 K for 4.5 ps, cooled it to 1400 K in 9 ps and then to 100 K, and relaxed it. r²SCAN at 500 eV (PAW, Γ point, dipole correction) then relaxed it for up to 12 steps, towards 0.12 eV/Å. Atoms tagged 0 stayed where the potentials put them, and those tagged 2 moved as one body. The undoped stacks' and crystalline oxides' values were calculated beforehand in the DFT code, with the same PAW files. A threshold shift is the vacuum step of a blank, which is the same stack with a layer of HfO₂, less this stack's.", "check_against_measurements": "This method missed its check: for six elements, differences between mean shifts were 0.32 V off, where 0.25 was allowed and predicting no change gives 0.44. That supports a large change's direction, and not its size. The other quantities are unchecked. No measured shift was compared for Pb. No measured shift was compared for V.", "limits": "There is no silicon channel, gate metal or fixed charge, and the layer was put at the interface by hand. The potentials have no explicit long-range electrostatics. PET-MAD's energies favour large dipoles more than r²SCAN's do, so it probably exaggerates differences between layers. The slab's free faces can set its gap. The melt's height is fixed by an assumed volume for each oxide, which the added thickness mostly repeats.", "note": "This is one small glass. Its step scatters from glass to glass by 0.6 to 1.2 V, depending on the layer, so only the mean of many is a prediction. A state's shares are as the DFT code divides it among the atoms, and another division would give other shares.", "zero_of_the_shifts": "The blank only adds HfO₂ to HfO₂, which should shift nothing, yet its vacuum step lies 0.26 ± 0.05 V from that of the stack with no layer, for an unknown cause. So the zero of these shifts is unsure by about that much, and those from the blank were mostly more negative than the measured ones.", "threshold_shift_of_all_cells_V": {"mean": -0.784, "standard_error": 0.07, "cells": 127, "mean_from_the_stack_with_no_layer": -0.523}, "r2SCAN": {"vacuum_step_hafnia_less_silica_eV": -0.942, "slab_gap_eV": 2.71, "highest_filled_state_shares": {"O": 0.73, "Si": 0.01, "Hf": 0.03, "V": 0.01, "Pb": 0.23}, "lowest_empty_state_shares": {"O": 0.29, "Si": 0.0, "Hf": 0.04, "V": 0.64, "Pb": 0.03}, "threshold_shift_V": 0.168, "largest_force_left_eV_per_angstrom": 0.449, "dopants": {"Pb": {"effective_coordination_number": 2.96, "oxygen_bond_angstrom": 2.267, "share_of_its_oxygens_on_Si": 0.35, "share_of_its_oxygens_on_Hf": 0.59}, "V": {"effective_coordination_number": 3.77, "oxygen_bond_angstrom": 1.706, "share_of_its_oxygens_on_Si": 0.0, "share_of_its_oxygens_on_Hf": 0.75}}, "Si_O_Si_bridges": 45, "oxygens_on_one_Si": 6, "O_O_bonds": 0}, "structure_from_the_learned_potentials": {"cell_angstrom": [10.5, 10.5, 30.0], "elements": "O O O O O O Si O O O O Si O Si O O O O O O Si Si O O O Si O O Si Si O O Si O O O Si Si O O O Si O Si O Si O O O O O Si Si Si O O Si Si O Si O Si O Si O O O Si O O O Si O O O Hf O O O Hf Hf Hf O O O Hf Hf O O O O O O O O O O O Hf O O Hf O Hf O Hf O O Hf Hf O O Hf O O Hf Hf Hf O O O O O Hf Hf Hf O O O O O O Hf O O O Hf Hf O O Hf Hf O O O O V Pb Pb O O Pb Pb O O O O V Pb O Pb O O", "tags": "1000110101101101010001000110101111010011010010111001100011011011001000101211222212112122121222211111122121122121211221122221211112122112111222121111111111111111111", "positions_angstrom": [[0.035, 5.199, 12.713], [0.661, 9.747, 8.339], [6.392, 0.08, 6.075], [7.056, 6.276, 7.964], [8.9, 0.979, 11.955], [4.527, 7.628, 10.7], [3.548, 4.322, 8.586], [8.645, 5.998, 14.588], [1.014, 5.761, 5.717], [0.101, 7.361, 10.592], [5.202, 7.527, 13.398], [2.032, 4.522, 6.016], [2.746, 6.408, 11.874], [7.102, 9.499, 10.068], [0.21, 8.219, 6.221], [8.87, 1.945, 9.587], [8.786, 9.761, 7.064], [3.738, 5.152, 9.926], [6.623, 9.384, 8.489], [3.448, 2.837, 9.234], [7.683, 5.137, 8.895], [2.934, 7.586, 10.679], [4.848, 4.446, 7.617], [6.923, 8.059, 6.139], [3.56, 4.6, 5.364], [0.808, 6.39, 9.521], [4.739, 4.189, 12.011], [0.083, 6.417, 8.128], [1.613, 10.091, 9.653], [8.781, 2.547, 8.089], [6.579, 8.591, 11.295], [2.251, 3.876, 12.003], [8.947, 7.511, 13.993], [2.278, 7.035, 9.291], [0.452, 0.403, 5.961], [10.426, 2.896, 11.475], [10.4, 6.648, 6.518], [6.131, 1.59, 6.642], [0.826, 4.895, 10.119], [8.706, 7.557, 12.383], [1.228, 3.154, 5.567], [0.698, 4.276, 11.63], [7.602, 1.926, 7.201], [0.953, 1.858, 6.528], [8.622, 8.865, 10.039], [5.069, 4.354, 6.01], [8.483, 6.07, 10.024], [6.807, 0.894, 13.443], [6.589, 4.297, 9.766], [2.431, 1.623, 7.137], [10.278, 2.245, 7.582], [9.897, 1.568, 10.802], [7.288, 1.364, 11.962], [3.51, 1.493, 8.329], [5.62, 2.829, 5.69], [5.017, 1.381, 7.795], [5.668, 7.4, 11.878], [6.243, 4.363, 11.362], [8.871, 6.285, 6.032], [3.371, 4.905, 11.491], [0.652, 0.63, 10.452], [7.275, 6.494, 6.373], [6.464, 5.933, 11.776], [9.004, 7.445, 10.799], [2.263, 4.556, 7.627], [8.531, 4.134, 7.957], [6.768, 0.516, 10.647], [10.399, 9.663, 6.894], [6.222, 5.468, 5.618], [3.064, 0.186, 9.138], [7.901, 8.569, 14.749], [7.186, 9.444, 6.954], [6.294, 9.149, 18.566], [4.034, 10.286, 24.624], [4.224, 9.214, 20.214], [9.362, 8.218, 20.444], [9.27, 2.639, 22.623], [7.53, 7.846, 24.579], [7.536, 10.288, 24.627], [5.782, 3.887, 24.207], [5.592, 2.543, 20.471], [7.533, 1.228, 23.102], [4.063, 1.186, 16.888], [7.585, 1.721, 20.822], [4.032, 2.593, 24.574], [7.623, 0.233, 19.054], [4.036, 6.473, 23.101], [9.283, 0.109, 22.813], [2.285, 6.313, 19.072], [4.031, 5.036, 24.632], [4.948, 9.087, 16.382], [2.276, 2.633, 22.621], [0.537, 5.033, 24.636], [9.278, 7.887, 22.621], [5.785, 0.11, 22.809], [8.923, 4.478, 19.816], [0.081, 4.307, 17.626], [5.634, 6.706, 19.02], [2.258, 2.426, 20.557], [6.108, 4.268, 19.563], [3.827, 4.102, 17.698], [5.786, 9.138, 24.199], [5.779, 2.636, 22.618], [4.18, 5.342, 19.337], [7.532, 5.038, 24.636], [9.458, 2.729, 20.553], [5.702, 1.142, 19.024], [0.527, 2.591, 24.577], [9.28, 3.888, 24.211], [5.907, 8.128, 20.504], [5.785, 5.357, 22.817], [3.962, 1.369, 21.021], [7.533, 6.476, 23.106], [4.052, 6.699, 20.987], [2.204, 2.819, 15.892], [2.287, 9.135, 24.199], [0.537, 6.47, 23.104], [6.877, 8.698, 16.534], [0.801, 3.869, 20.43], [2.292, 7.882, 22.614], [7.526, 2.595, 24.579], [4.04, 7.844, 24.572], [9.285, 5.361, 22.824], [2.479, 8.075, 20.26], [4.033, 1.224, 23.099], [0.357, 5.509, 19.364], [0.438, 6.71, 20.996], [7.562, 6.764, 20.834], [0.764, 9.114, 20.235], [0.542, 7.841, 24.571], [7.811, 4.262, 17.338], [2.285, 5.355, 22.814], [9.284, 9.14, 24.204], [9.346, 2.617, 15.9], [9.359, 6.832, 18.897], [0.535, 10.282, 24.63], [7.5, 5.744, 18.916], [4.443, 10.058, 18.152], [3.792, 3.799, 20.514], [2.281, 0.107, 22.81], [0.532, 1.223, 23.104], [2.283, 3.887, 24.207], [9.176, 9.506, 18.863], [5.786, 7.886, 22.614], [10.467, 7.809, 14.426], [3.664, 10.304, 13.682], [9.234, 3.272, 17.38], [4.555, 1.547, 14.248], [3.46, 8.399, 14.522], [2.68, 9.101, 18.331], [2.119, 1.933, 18.589], [8.727, 0.394, 14.717], [0.7, 10.256, 18.155], [0.49, 1.399, 20.968], [7.225, 6.788, 17.042], [7.66, 0.023, 16.857], [7.003, 3.003, 11.904], [3.062, 2.595, 17.228], [0.536, 5.635, 14.765], [7.54, 9.404, 20.731], [6.807, 5.259, 15.423], [2.171, 9.025, 10.777], [9.091, 1.92, 18.642]]}, "structure_after_r2SCAN": {"cell_angstrom": [10.5, 10.5, 30.0], "elements": "O O O O O O Si O O O O Si O Si O O O O O O Si Si O O O Si O O Si Si O O Si O O O Si Si O O O Si O Si O Si O O O O O Si Si Si O O Si Si O Si O Si O Si O O O Si O O O Si O O O Hf O O O Hf Hf Hf O O O Hf Hf O O O O O O O O O O O Hf O O Hf O Hf O Hf O O Hf Hf O O Hf O O Hf Hf Hf O O O O O Hf Hf Hf O O O O O O Hf O O O Hf Hf O O Hf Hf O O O O V Pb Pb O O Pb Pb O O O O V Pb O Pb O O", "tags": "1000110101101101010001000110101111010011010010111001100011011011001000101211222212112122121222211111122121122121211221122221211112122112111222121111111111111111111", "positions_angstrom": [[0.065, 5.236, 12.698], [0.661, 9.747, 8.339], [6.392, 0.08, 6.075], [7.056, 6.276, 7.964], [8.82, 1.007, 11.923], [4.508, 7.738, 10.798], [3.548, 4.322, 8.586], [8.583, 5.967, 14.514], [1.014, 5.761, 5.717], [0.12, 7.354, 10.554], [5.208, 7.781, 13.51], [2.032, 4.522, 6.016], [2.739, 6.403, 11.831], [7.117, 9.536, 10.046], [0.21, 8.219, 6.221], [8.88, 1.996, 9.596], [8.786, 9.761, 7.064], [3.757, 5.169, 9.912], [6.623, 9.384, 8.489], [3.448, 2.837, 9.234], [7.683, 5.137, 8.895], [2.932, 7.589, 10.646], [4.848, 4.446, 7.617], [6.923, 8.059, 6.139], [3.56, 4.6, 5.364], [0.831, 6.367, 9.505], [4.727, 4.206, 11.992], [0.083, 6.417, 8.128], [1.601, 10.112, 9.65], [8.781, 2.547, 8.089], [6.572, 8.726, 11.338], [2.264, 3.861, 11.995], [8.86, 7.478, 13.933], [2.302, 7.023, 9.26], [0.452, 0.403, 5.961], [10.427, 2.895, 11.506], [10.4, 6.648, 6.518], [6.131, 1.59, 6.642], [0.852, 4.881, 10.122], [8.71, 7.493, 12.31], [1.228, 3.154, 5.567], [0.705, 4.269, 11.647], [7.602, 1.926, 7.201], [0.953, 1.858, 6.528], [8.602, 8.827, 10.004], [5.069, 4.354, 6.01], [8.491, 6.03, 10.026], [6.547, 0.863, 13.175], [6.532, 4.372, 9.749], [2.431, 1.623, 7.137], [10.278, 2.245, 7.582], [9.88, 1.584, 10.822], [7.22, 1.423, 11.822], [3.51, 1.493, 8.329], [5.62, 2.829, 5.69], [5.017, 1.381, 7.795], [5.663, 7.558, 11.964], [6.215, 4.439, 11.336], [8.871, 6.285, 6.032], [3.352, 4.902, 11.465], [0.622, 0.623, 10.464], [7.275, 6.494, 6.373], [6.367, 6.03, 11.811], [9.024, 7.419, 10.751], [2.263, 4.556, 7.627], [8.531, 4.134, 7.957], [6.781, 0.593, 10.469], [10.399, 9.663, 6.894], [6.222, 5.468, 5.618], [3.064, 0.186, 9.138], [7.667, 8.461, 14.461], [7.186, 9.444, 6.954], [5.312, 8.949, 17.712], [3.065, 10.13, 23.802], [3.262, 9.051, 19.45], [8.396, 8.07, 19.624], [8.301, 2.484, 21.801], [6.561, 7.69, 23.757], [6.567, 10.133, 23.805], [4.812, 3.731, 23.385], [4.632, 2.38, 19.649], [6.564, 1.073, 22.28], [3.047, 1.055, 16.135], [6.62, 1.555, 20.001], [3.062, 2.437, 23.752], [6.634, 0.025, 18.19], [3.067, 6.318, 22.279], [8.314, -0.046, 21.991], [1.306, 6.131, 18.268], [3.062, 4.881, 23.81], [3.896, 8.999, 15.634], [1.307, 2.477, 21.8], [-0.433, 4.877, 23.814], [8.309, 7.731, 21.799], [4.816, -0.046, 21.988], [7.975, 4.291, 18.988], [-0.789, 4.187, 16.842], [4.66, 6.528, 18.196], [1.288, 2.284, 19.745], [5.134, 4.097, 18.73], [2.796, 3.957, 16.864], [4.817, 8.983, 23.377], [4.81, 2.481, 21.797], [3.212, 5.174, 18.511], [6.562, 4.882, 23.814], [8.488, 2.54, 19.74], [4.74, 0.982, 18.206], [-0.443, 2.435, 23.755], [8.311, 3.732, 23.389], [4.936, 7.953, 19.671], [4.816, 5.202, 21.995], [2.986, 1.213, 20.188], [6.564, 6.321, 22.285], [3.081, 6.525, 20.164], [1.15, 2.703, 15.086], [1.318, 8.98, 23.377], [-0.432, 6.315, 22.282], [5.866, 8.484, 15.527], [-0.175, 3.714, 19.673], [1.323, 7.726, 21.793], [6.557, 2.439, 23.757], [3.071, 7.688, 23.75], [8.315, 5.205, 22.002], [1.512, 7.896, 19.456], [3.064, 1.068, 22.277], [-0.617, 5.348, 18.611], [-0.516, 6.575, 20.199], [6.583, 6.582, 20.03], [-0.2, 8.951, 19.44], [-0.428, 7.686, 23.749], [6.894, 4.143, 16.594], [1.316, 5.199, 21.992], [8.315, 8.984, 23.382], [8.392, 2.608, 15.125], [8.392, 6.672, 18.115], [-0.435, 10.126, 23.808], [6.525, 5.596, 18.117], [3.483, 9.906, 17.394], [2.83, 3.642, 19.695], [1.312, -0.049, 21.988], [-0.437, 1.067, 22.282], [1.313, 3.731, 23.385], [8.239, 9.369, 18.039], [4.817, 7.73, 21.793], [10.317, 7.897, 14.454], [3.383, 10.61, 13.044], [8.328, 3.176, 16.64], [4.356, 1.688, 13.906], [2.637, 8.765, 13.749], [1.726, 8.898, 17.567], [1.077, 1.824, 17.774], [8.283, 0.241, 14.553], [-0.214, 10.053, 17.347], [-0.473, 1.235, 20.15], [6.271, 6.68, 16.248], [6.562, -0.132, 16.058], [7.003, 3.08, 11.837], [2.024, 2.454, 16.416], [0.435, 5.606, 14.804], [6.566, 9.221, 19.889], [6.528, 5.191, 14.579], [2.134, 9.008, 10.753], [8.154, 1.762, 17.791]]}, "run_times": ["melt and quench of 2 cells with the learned potential PET-MAD, 64 runs (163 atoms): 3,244 to 5,828 s each on 4 vCPUs (AMD EPYC, Intel Xeon).", "r²SCAN relaxation, 127 runs (163 atoms): 108 to 819 s each on 16 vCPUs (AMD EPYC, Intel Xeon).", "HSE06 single point, 4 runs (163 atoms): 756 to 891 s each on 16 vCPUs (AMD EPYC)."]}